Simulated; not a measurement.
{"formula": "YMgZn10", "space_group": "Pmmm", "property": "orbital make-up of the electronic states", "method": {"name": "r²SCAN, with Löwdin's projections of the states", "program": "our DFT code", "known_error": "In our tests on 61 crystals, our DFT code and VASP agreed within 0.05 eV on a centre and 1 point on a share nine times in ten, but another choice of orbitals often changes a share by 10 to 60% of itself, and typically moves a centre by 0.1 eV, or by 0.3 for an early metal's d and 0.7 for a metal's p."}, "notes": ["Our DFT code projects the states on free atoms' orbitals, made orthogonal by Löwdin's method, and our own script averages over energy, so counts and shares are approximate.", "A shell's centre is the mean energy of the middle 80% of its filled states, over all its element's atoms, and its marks are the means around their 10% and 90% points. Its count includes its share of the bonds, so a formally empty shell has one too.", "In our tests against measurement (in arXiv:1505.05245 and arXiv:2007.11150), r²SCAN put the d states of Zn and Cd 1.6 to 3.2 eV too high.", "Energies are from the Fermi level, and states are counted down to −17 eV. A shell may have gaps between its marks, so its centre is a mean and needn't be a level. Weight in a distant band can pull a mark far out, and the centre too.", "Densities of states are of both spins, and are converged to about 5%, except beside narrow peaks and in dips. Those at the Fermi level are averaged over about 0.1 eV, so beside a steep edge they take in its tail.", "The d shell of Y is wide enough to take in part of the neighbours' states, so its weight in the filled states and at the Fermi level can be too high."], "caution": "Some of these results are doubtful; see the notes after them.", "structure": {"cell": {"a": 4.192, "b": 5.137, "c": 9.048}, "sites": [["Y", "1a", 0, 0, 0], ["Mg", "1g", 0, 0.5, 0.5], ["Zn", "1d", 0.5, 0, 0.5], ["Zn", "1f", 0.5, 0.5, 0], ["Zn", "2q", 0, 0, 0.3437], ["Zn", "2r", 0, 0.5, 0.185], ["Zn", "4v", 0.5, 0.2434, 0.2427]], "relaxed_in": "r²SCAN", "starting_structure": "a calculated one from the Alexandria database"}, "values": {"filled_shells": {"Y 4d": {"electrons_per_atom": 3.0, "centre_eV": -2.11, "lower_mark_eV": -6.8, "upper_mark_eV": -0.3}, "Zn 3d": {"electrons_per_atom": 10.0, "centre_eV": -7.89, "lower_mark_eV": -8.6, "upper_mark_eV": -7.3}}, "states_at_the_fermi_level_per_eV_per_atom": 0.25, "mean_states_per_eV_per_atom_in_ranges_from_the_fermi_level": {"−1.5 to 0 eV": 0.31, "−0.3 to 0 eV": 0.24, "0 to 0.3 eV": 0.26, "0 to 1.5 eV": 0.26}, "shares_at_the_fermi_level_percent": {"Y 4d": 29, "Zn 3d": 2, "the rest": 69}, "states_at_the_fermi_level_per_eV_per_atom_of_its_element": {"Y 4d": 0.88, "Zn 3d": 0.007}}, "ground_state": {"method": "r²SCAN", "program": "our DFT code", "energy_above_hull_meV_per_atom": 56, "magnetic_order": "none"}, "notes_on_the_results": {"notes": ["Within 1.5 eV of the Fermi level the density of states, per eV and atom and averaged over about 0.1 eV, is highest (0.38) at −0.65 eV. Within 1.5 eV of the Fermi level it is lowest (0.21) at +0.55 eV.", "The rest of the states lies in shells that aren't named, such as most elements' outer s, or in no orbital, as between the atoms. At the Fermi level it is so large that the named shells are a poor description. Most metals' empty p shells aren't projected on, so their neighbours' counts and shares take in part of that weight."]}, "run_times": {"this_property": ["Our DFT code, r²SCAN single point with density of states (12 atoms, 252 k-points, 1,664-point k-mesh for the density of states): 37 s on 16 vCPUs (AMD EPYC)."]}}